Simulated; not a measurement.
{"series": "CH2C(C)CH* → CH2CC* + CH* on Ru(0001)", "what_changes": "the layer that covers the face", "about": "These values are gathered from the members' own records, and the series may have further members that aren't given here. A pair of members is compared in the methods that have both. The methods disagree on it if two put it in opposite orders, each by more than any stated margin, and it's otherwise too close to tell if one is within that margin. Signs are counted likewise. A percentage is null where the mean size is within the margin. Agreement between methods doesn't show that they're right.", "quantities": [{"quantity": "the top above the reactants, in eV", "methods_and_checks": ["Plane-wave PAW DFT. rev-vdW-DF2 made the structures and vibrations, from starts that learned potentials proposed, and r²SCAN+rVV10, optB88-vdW and RPBE are single points on those structures. optB88-vdW is close kin to rev-vdW-DF2, so their agreement shows little. RPBE has no dispersion, so it binds large fragments too weakly, to the slab and to each other. A star marks what is adsorbed. Energies are electronic, with no zero-point energy unless they say so. PET-MAD ran with D3 dispersion. A covered cell keeps its whole layer, and no barrier to getting through that is counted. Against 15 barriers of small molecules on Ru, Rh, Ir and NiAl, derived from measurements (three are those of functionals that match molecular beams, one of them RPBE), the mean absolute error was 0.41 eV (46% of the mean size) in rev-vdW-DF2, 0.50 (55%) in r²SCAN+rVV10, 0.35 (39%) in optB88-vdW and 0.16 (18%) in RPBE. On average rev-vdW-DF2 put the 7 from the gas 0.56 eV (77%) too low, the 5 splittings on the surface 0.29 eV (31%) too low and the 3 recombinations 0.28 eV (22%) too high. In rev-vdW-DF2, 29 differences between them of over 0.2 eV (0.87 on average) were 58% off, and 86% had the right sign. So rev-vdW-DF2 missed our pass mark (0.2 eV and 25%, with differences under 50% off and 85% right in sign). RPBE met it. Trends between faces are barely tested. No measured case had a halogen, a precursor or a large ligand, or was on Mo or a silicide. That check is of clean faces. Among spectators only two values were checked, water's binding among O on Ru and CO's barrier to burning among O on Rh (with 0.44 of a layer, against the measured 0.5), and the mean absolute error was 0.18 eV (20% of the mean size) in rev-vdW-DF2, 0.33 (37%) in r²SCAN+rVV10, 0.18 (21%) in optB88-vdW and 0.27 (30%) in RPBE. These are too few for a pass."], "members": [{"member": "none", "rev-vdW-DF2": 0.8, "r²SCAN+rVV10": 0.85, "optB88-vdW": 0.77, "RPBE": 0.66}, {"member": "CN*, 4 in the cell, or 3.9 a nm²", "note": "Its own record lists doubts.", "rev-vdW-DF2": 0.72, "r²SCAN+rVV10": 0.75, "optB88-vdW": 0.71, "RPBE": 0.54}, {"member": "O*, 4 in the cell, or 3.9 a nm²", "rev-vdW-DF2": 0.83, "r²SCAN+rVV10": 0.9, "optB88-vdW": 0.8, "RPBE": 0.67}], "agreement": {"margin": 0.05, "all methods but RPBE": {"on_each_member's_sign": {"agree": 3, "disagree": 0}, "on_each_pair's_order": {"agree": 2, "disagree": 0, "too_close_to_tell": 1}}, "all methods": {"on_each_member's_sign": {"agree": 3, "disagree": 0}, "on_each_pair's_order": {"agree": 2, "disagree": 0, "too_close_to_tell": 1}}, "r²SCAN+rVV10 against rev-vdW-DF2": {"on_each_member's_sign": {"agree": 3, "disagree": 0}, "on_each_pair's_order": {"agree": 2, "disagree": 0, "too_close_to_tell": 1}, "mean_difference": 0.05, "mean_absolute_difference_as_percent_of_the_mean_size": 6.4, "mean_absolute_difference_in_changes_between_members_as_percent_of_their_mean_size": 36.4}, "optB88-vdW against rev-vdW-DF2": {"on_each_member's_sign": {"agree": 3, "disagree": 0}, "on_each_pair's_order": {"agree": 2, "disagree": 0, "too_close_to_tell": 1}, "mean_difference": -0.0233, "mean_absolute_difference_as_percent_of_the_mean_size": 3.0, "mean_absolute_difference_in_changes_between_members_as_percent_of_their_mean_size": 18.2}, "RPBE against rev-vdW-DF2": {"on_each_member's_sign": {"agree": 3, "disagree": 0}, "on_each_pair's_order": {"agree": 2, "disagree": 0, "too_close_to_tell": 1}, "mean_difference": -0.16, "mean_absolute_difference_as_percent_of_the_mean_size": 20.4, "mean_absolute_difference_in_changes_between_members_as_percent_of_their_mean_size": 36.4}}}]}